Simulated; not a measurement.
{"material": "amorphous Si₅₆Ti₂₁Ca₁₃B₁₀ oxide", "family": "silicate glasses and oxynitrides", "design": {"base": "Si", "second": "B", "second_percent": 10, "third": "Ti", "third_percent": 21, "fourth": "Ca", "fourth_percent": 13, "nitrogen": 0}, "nominal_atomic_percent": {"B": 3.55, "Ca": 4.61, "O": 64.54, "Si": 19.86, "Ti": 7.45}, "method": "One cell of this glass, which learned potentials quenched from the melt and DFT then relaxed. One cell's values scatter about the glass's. Springs kept the hot anions from pairing. So fast a quench leaves more disorder than a real glass has, and the composition may really crystallise or unmix. VASP then calculated the cells in r²SCAN+rVV10 at one k-point, without spin. A learned potential proposes how the ions follow a strain or a field, and directions in which it slides are pinned. That can leave one cell's modulus a fifth too high. The moduli are Voigt's averages, an upper bound. Neighbours are counted within 1.32 times the cation's usual distance to its three nearest anions, and their means are over the cations. The mean bond length averages each kind of bond's median. The formation energy is from the elements' crystals and molecules, with no correction. The electrons' responses are plain r²SCAN's. The spectrum is of independent electrons on a finer mesh, with the empty bands raised by HSE06's shift. Tauc's line is fitted where α is 30,000 to 200,000 per cm, and no gap is given where it ends well below the cells' lowest transitions. The index is at 633 nm, from ε∞ in a finite field, with that spectrum's dispersion.", "check_against_measurements": {"summary": "Against measurements on dense films and bulk glasses of oxides and oxynitrides, this method's mean error, and its root-mean-square error in a change, were: density 1% low and 5% (45 cases); Young's modulus 18% low and 21% (29 cases); index 1% high and 3% (34 cases); dielectric constant κ 3% low and 37% (76 cases); Tauc gap 13% low and 23% (31 cases, and 1 with no value). Over amorphous materials of all sorts, they were 1% high and 2% for 50 bond lengths, and 1% high and 13% for 53 coordination numbers. No formation energy or thermal conductivity was compared.", "properties": {"density": {"bar": "met", "least_change_taken_as_resolved": "12%"}, "Young's modulus": {"bar": "missed, with an error in a change of 21% (23% among films), against a bar of 11% and 64% for predicting no change", "least_change_taken_as_resolved": "26%"}, "refractive index": {"bar": "missed, with an error in a change of 4.1% among films, against a bar of 3.5% and 19% for predicting no change", "least_change_taken_as_resolved": "7%"}, "dielectric constant κ": {"bar": "missed, with an error in a change of 37% (45% among films), against a bar of 15% and 90% for predicting no change", "least_change_taken_as_resolved": "57%"}, "Tauc gap": {"bar": "missed, with an error in a change of 23%, against a bar of 9% and 39% for predicting no change", "least_change_taken_as_resolved": "26%"}, "mean bond length": {"bar": "missed, with an error in a change of 2.7% among films, against a bar of 2% and 22% for predicting no change", "least_change_taken_as_resolved": "4%"}, "mean coordination number": {"bar": "missed, with an error in a change of 13% (15% among films), against a bar of 10% and 69% for predicting no change", "least_change_taken_as_resolved": "17%"}}}, "atoms_in_the_cell": {"B": 4, "Ca": 5, "O": 67, "Si": 20, "Ti": 8}, "density_g_per_cm3": 2.52, "youngs_modulus_gpa": 59.634, "mean_coordination": 4.324, "mean_bond_length_angstrom": 1.803, "formation_energy_ev_per_atom": -3.033, "bulk_modulus_gpa": 42.588, "shear_modulus_gpa": 23.54, "failures": [], "structure_from_the_learned_potential": {"cubic_cell_side_angstrom": 11.403, "positions_angstrom": {"B": [[5.133, 2.729, 10.284], [6.559, 1.701, 3.764], [4.212, 8.955, 5.497], [8.698, 6.596, 6.131]], "Ca": [[1.961, 7.411, 2.71], [5.849, 6.695, 5.908], [6.695, 10.366, 5.853], [11.334, 5.202, 6.214], [10.044, 1.275, 7.917]], "O": [[2.116, 3.737, 6.464], [0.58, 1.59, 6.632], [1.839, 10.113, 6.91], [8.087, 7.97, 6.211], [3.851, 3.088, 1.876], [5.093, 8.71, 6.456], [8.286, 10.892, 10.234], [1.48, 7.149, 7.125], [6.903, 0.397, 3.994], [0.476, 6.993, 0.644], [2.747, 1.594, 11.068], [1.751, 4.738, 11.011], [3.64, 5.834, 6.21], [3.66, 4.001, 4.277], [1.558, 2.892, 8.835], [0.054, 8.965, 2.506], [2.747, 5.507, 2.205], [7.947, 5.122, 9.23], [6.341, 2.144, 2.496], [6.674, 11.037, 1.324], [4.318, 10.811, 0.067], [9.934, 3.701, 7.383], [5.07, 9.01, 1.878], [10.638, 9.742, 11.105], [6.102, 10.548, 8.633], [2.336, 9.925, 3.023], [8.855, 9.622, 1.299], [1.674, 10.619, 11.167], [8.194, 8.815, 8.703], [0.448, 10.681, 4.681], [9.648, 6.475, 5.076], [4.215, 3.714, 9.988], [5.885, 4.664, 1.892], [9.855, 6.866, 2.461], [3.334, 11.159, 9.193], [5.771, 2.673, 0.07], [0.936, 8.913, 9.368], [1.428, 6.249, 4.724], [6.898, 7.094, 1.789], [10.421, 2.4, 2.532], [8.363, 11.167, 7.522], [1.47, 3.31, 3.052], [9.515, 6.622, 7.455], [4.391, 0.098, 2.526], [6.447, 2.601, 4.789], [4.83, 3.568, 6.583], [3.009, 1.259, 7.147], [9.366, 0.077, 3.182], [9.701, 0.663, 0.65], [7.25, 2.925, 7.316], [5.333, 1.751, 9.343], [9.264, 7.408, 11.185], [5.598, 0.936, 6.637], [3.055, 8.236, 5.214], [5.32, 7.245, 3.908], [11.239, 4.543, 1.352], [2.74, 0.632, 4.538], [10.459, 9.036, 7.219], [7.759, 5.525, 6.218], [10.635, 4.599, 3.843], [7.152, 9.14, 3.523], [8.051, 5.22, 3.305], [8.163, 5.014, 0.683], [11.318, 0.022, 9.199], [0.403, 0.198, 2.217], [4.449, 10.071, 4.697], [10.675, 5.234, 10.373]], "Si": [[2.405, 6.872, 5.796], [0.718, 10.293, 3.115], [3.01, 0.014, 10.752], [5.445, 3.142, 1.601], [0.459, 10.285, 10.14], [7.24, 5.517, 1.912], [9.093, 8.228, 7.509], [10.328, 0.855, 2.151], [6.067, 8.069, 2.802], [9.525, 5.797, 3.616], [2.92, 4.076, 2.811], [0.395, 5.44, 0.132], [11.36, 3.688, 2.686], [6.038, 2.469, 6.348], [1.865, 2.355, 7.352], [3.48, 10.901, 3.684], [9.279, 10.606, 0.062], [3.555, 4.223, 5.843], [7.725, 10.407, 8.782], [5.134, 10.573, 1.41]], "Ti": [[10.321, 8.034, 1.157], [2.51, 3.25, 10.348], [8.944, 5.723, 10.626], [1.575, 0.162, 5.864], [7.797, 10.628, 2.701], [4.777, 0.42, 8.303], [0.825, 8.818, 7.61], [8.329, 4.383, 7.605]]}}, "structure_relaxed_by_dft": {"cubic_cell_side_angstrom": 11.419, "positions_angstrom": {"B": [[5.13, 2.708, 10.288], [6.573, 1.698, 3.771], [4.218, 8.969, 5.504], [8.708, 6.612, 6.145]], "Ca": [[1.969, 7.412, 2.704], [5.852, 6.716, 5.981], [6.689, 10.385, 5.862], [11.348, 5.233, 6.223], [10.043, 1.29, 7.894]], "O": [[2.132, 3.736, 6.487], [0.591, 1.591, 6.65], [1.87, 10.125, 6.908], [8.098, 7.996, 6.215], [3.857, 3.087, 1.884], [5.098, 8.737, 6.473], [8.292, 10.902, 10.252], [1.472, 7.16, 7.118], [6.921, 0.391, 4.0], [0.468, 7.011, 0.649], [2.76, 1.599, 11.095], [1.764, 4.764, 11.023], [3.635, 5.842, 6.206], [3.658, 3.992, 4.288], [1.55, 2.884, 8.859], [0.054, 8.984, 2.502], [2.736, 5.504, 2.217], [7.964, 5.132, 9.238], [6.351, 2.141, 2.5], [6.679, 11.027, 1.344], [4.302, 10.81, 0.092], [9.949, 3.734, 7.383], [5.064, 9.014, 1.914], [10.649, 9.76, 11.115], [6.115, 10.557, 8.636], [2.337, 9.95, 3.036], [8.868, 9.636, 1.306], [1.659, 10.647, 11.164], [8.234, 8.843, 8.704], [0.438, 10.692, 4.689], [9.651, 6.475, 5.084], [4.206, 3.693, 9.986], [5.907, 4.655, 1.857], [9.87, 6.875, 2.468], [3.345, 11.178, 9.213], [5.754, 2.646, 0.068], [0.927, 8.926, 9.366], [1.423, 6.261, 4.714], [6.897, 7.099, 1.808], [10.434, 2.406, 2.532], [8.375, 11.193, 7.527], [1.472, 3.301, 3.06], [9.546, 6.657, 7.458], [4.397, 0.103, 2.54], [6.466, 2.596, 4.8], [4.848, 3.58, 6.593], [3.031, 1.265, 7.177], [9.39, 0.075, 3.198], [9.706, 0.656, 0.663], [7.268, 2.92, 7.326], [5.347, 1.744, 9.33], [9.283, 7.435, 11.201], [5.605, 0.938, 6.641], [3.065, 8.24, 5.218], [5.347, 7.264, 3.963], [11.271, 4.546, 1.35], [2.739, 0.64, 4.565], [10.489, 9.076, 7.188], [7.76, 5.549, 6.251], [10.654, 4.61, 3.842], [7.169, 9.149, 3.533], [8.062, 5.221, 3.306], [8.203, 5.04, 0.685], [11.319, 0.015, 9.181], [0.407, 0.204, 2.221], [4.447, 10.091, 4.707], [10.691, 5.255, 10.391]], "Si": [[2.403, 6.881, 5.792], [0.716, 10.31, 3.119], [3.01, 0.015, 10.772], [5.451, 3.129, 1.598], [0.447, 10.301, 10.136], [7.255, 5.52, 1.908], [9.126, 8.264, 7.496], [10.344, 0.858, 2.158], [6.076, 8.076, 2.829], [9.537, 5.803, 3.619], [2.923, 4.069, 2.821], [0.403, 5.453, 0.135], [11.38, 3.692, 2.688], [6.049, 2.473, 6.358], [1.879, 2.353, 7.376], [3.481, 10.928, 3.699], [9.288, 10.616, 0.062], [3.566, 4.225, 5.852], [7.739, 10.427, 8.791], [5.131, 10.577, 1.43]], "Ti": [[10.337, 8.051, 1.164], [2.506, 3.254, 10.369], [8.962, 5.751, 10.634], [1.556, 0.153, 5.87], [7.819, 10.639, 2.716], [4.781, 0.409, 8.304], [0.834, 8.836, 7.604], [8.334, 4.389, 7.618]]}}, "run_times": ["melt and quench on the learned potential PET-MAD-S 1.6, 6 runs (99 to 104 atoms): 8,684 to 13,304 s each on 4 vCPUs (AMD EPYC).", "r²SCAN+rVV10 relaxation in VASP, 6 runs (99 to 104 atoms): 479 to 847 s each on 16 vCPUs (AMD EPYC, Intel Xeon).", "r²SCAN response to a field in VASP, 4 runs (99 to 102 atoms): 1,122 to 1,382 s each on 16 vCPUs (AMD EPYC, Intel Xeon).", "r²SCAN+rVV10 force constants in VASP, 4 runs (99 to 102 atoms): 485 to 1,128 s each on 16 vCPUs (AMD EPYC, Intel Xeon).", "r²SCAN+rVV10 elastic constants in VASP, 6 runs (99 to 104 atoms): 846 to 1,558 s each on 16 vCPUs (AMD EPYC, Intel Xeon).", "HSE06 levels in VASP, 4 runs (99 to 102 atoms): 137 to 180 s each on 16 vCPUs (AMD EPYC, Intel Xeon).", "r²SCAN optical spectrum in VASP, 4 runs (99 to 102 atoms): 475 to 1,116 s each on 16 vCPUs (AMD EPYC, Intel Xeon).", "r²SCAN response to a field in VASP (again, by damped steps, as the Born charges had missed their sum rule) (101 atoms): 3,281 s on 16 vCPUs (AMD EPYC)."]}